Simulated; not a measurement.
{"formula": "KBiHgS3", "space_group": "P2_1/m", "property": "spin–orbit splittings at the band edges", "method": {"name": "r²SCAN with spin–orbit coupling", "program": "dft", "known_error": "In our tests on 11 semiconductors with no atom heavier than tellurium, r²SCAN's split-off energies were typically 5% under the measured ones (in Carrier and Wei, arXiv:cond-mat/0403409), while its gaps are usually too narrow, and its spin splittings have had only one test against measurement (Sakano et al., arXiv:1205.3005)."}, "notes": ["The bands, and so the gap, were made self-consistent with spin–orbit coupling, with no atom moved.", "The crystal has an inversion, which with time reversal keeps every level twofold, so no band's spins are split.", "Coordinates of k are in the reciprocal axes of the conventional cell.", "The remaining notes are on the crystal's structure and ground state.", "Without spin–orbit coupling, the gap in r²SCAN+rVV10 of a compound of Pb, Bi or Po can be far wider than the real one, as it is in PbTe and Bi₂Te₃.", "With spin–orbit coupling a gap in r²SCAN+rVV10 is usually too narrow, so it needn't be nearer the real one than the gap without."], "values": {"r²SCAN_gap_without_the_coupling_eV": 2.03, "r²SCAN_gap_with_the_coupling_eV": 1.41, "valence_top_at": "zone-boundary point k = (0, 0, 0.5)", "conduction_bottom_at": "zone-boundary point k = (0.5, 0, −0.5)", "valence_spin_splitting_meV": 0, "valence_spin_splitting_coefficient_α_eV_Å": 0, "conduction_spin_splitting_meV": 0, "conduction_spin_splitting_coefficient_α_eV_Å": 0}, "structure": {"cell": {"a": 8.693, "b": 4.138, "c": 9.576, "beta": 100.64}, "sites": [["K", "2e", 0.174, 0.25, 0.2254], ["Bi", "2e", 0.6556, 0.25, 0.133], ["Hg", "2e", 0.116, 0.25, 0.6087], ["S", "2e", 0.1275, 0.25, 0.8761], ["S", "2e", 0.5753, 0.25, 0.8607], ["S", "2e", 0.7898, 0.25, 0.5022]], "relaxed_in": "r²SCAN+rVV10", "starting_structure": "a calculated one from the Alexandria database"}, "ground_state": {"method": "r²SCAN+rVV10", "program": "dft", "energy_above_hull_meV_per_atom": 67, "magnetic_order": "none"}, "notes_on_the_results": {"notes": ["Without the coupling, the conduction edge at the zone-boundary point k = (0.5, 0, −0.5) has three levels within 637 meV. With it, the second pair of levels there lies 1.00 eV higher than the first, and the third 1.19 eV higher. The closest fit to one threefold level has a split-off energy of 959 meV. That doesn't count as a value, since levels so far apart may be unrelated, and fit by chance.", "Without the coupling, the valence edge isn't a threefold level that lies clear of the other bands, so it gets no split-off energy."]}, "run_times": {"this_property": ["r²SCAN single point, 2 runs (12 atoms): 11 s (30 k-points) and 24 s (120 k-points) on 4 vCPUs (Intel Xeon).", "r²SCAN single point with band energies (12 atoms, 30 k-points, bands at 85 k-points): 11 s on 16 vCPUs (Intel Xeon).", "r²SCAN single point with band energies (12 atoms, 30 k-points, bands at 39 k-points): 28 s on 4 vCPUs (Intel Xeon).", "r²SCAN+SOC single point with band energies (12 atoms, 30 k-points, with a search for the band edges over many further k-points): 12 s on 16 vCPUs (Intel Xeon).", "Together these used 10 vCPU-minutes."]}}